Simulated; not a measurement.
{"formula": "Mg6NiO8", "space_group": "Fm-3m", "property": "infrared spectrum", "method": {"name": "r²SCAN+U (U = 2.4 eV on Ni), from the harmonic vibrations at Γ and the Born charges", "program": "dft", "known_error": "In our tests of r²SCAN on 200 measured infrared and Raman lines of 41 crystals, half of the frequencies were within 1.6% and nine in ten within 7%, soft ones worst, but no intensity was compared with a measurement."}, "notes": ["By symmetry, the optical modes are A1g + Eg + 2T2g, seen in Raman spectra alone; 6T1u, seen in infrared spectra alone; and A2u + Eu + T1g + 3T2u, seen in neither.", "The lines are at their harmonic, transverse frequencies. Stability away from Γ wasn't calculated. Only some are described one by one, mostly the strongest. Intensities are areas, averaged over directions and for a mole of the formula as it's written. A relative one has the largest as 100, and is null where symmetry forbids the line. Only the main shares of the kinetic energy are given. A line with no motion named may still stretch bonds.", "The remaining notes are on the crystal's structure and ground state.", "In a compound of low-spin Fe, Co or Ni without moments, the gap in r²SCAN+U can be too wide as well as too narrow."], "structure": {"cell": {"a": 8.328}, "sites": [["Mg", "24d", 0, 0.25, 0.25], ["Ni", "4a", 0, 0, 0], ["O", "8c", 0.25, 0.25, 0.25], ["O", "24e", 0.2275, 0, 0]], "relaxed_in": "r²SCAN+U (U = 2.4 eV on Ni)", "starting_structure": "a calculated one from the Alexandria database"}, "values": {"infrared_active_lines": 6, "strongest_line_cm-1": 456, "its_intensity_km_per_mol": 4258, "total_intensity_km_per_mol": 7571, "highest_polar_longitudinal_frequency_cm-1": 688, "lines": [{"frequency_cm-1": 234, "symmetry": "T2u", "relative_intensity": null, "raman_active": false, "kinetic_energy": "Mg 95%"}, {"frequency_cm-1": 279, "symmetry": "T1u", "relative_intensity": 16, "raman_active": false, "kinetic_energy": "Mg 39%, Ni 39%, O 23%"}, {"frequency_cm-1": 387, "symmetry": "T1u", "relative_intensity": 10, "raman_active": false, "kinetic_energy": "Mg 85%"}, {"frequency_cm-1": 435, "symmetry": "T1u", "relative_intensity": 26, "raman_active": false, "kinetic_energy": "Mg 88%"}, {"frequency_cm-1": 456, "symmetry": "T1u", "relative_intensity": 100, "raman_active": false, "kinetic_energy": "O 71%, Mg 28%"}, {"frequency_cm-1": 586, "symmetry": "T1u", "relative_intensity": 25, "raman_active": false, "kinetic_energy": "O 48%, Ni 39%", "motion": "stretches Ni–O"}, {"frequency_cm-1": 592, "symmetry": "T2g", "relative_intensity": null, "raman_active": true, "kinetic_energy": "O 100%"}], "all_absorbing_lines_cm-1": [279, 387, 435, 456, 563, 586], "their_relative_intensities": [16, 10, 26, 100, 1, 25]}, "ground_state": {"method": "r²SCAN+U", "program": "dft", "energy_above_hull_meV_per_atom": 0, "magnetic_order": "none"}, "notes_on_the_results": {"notes": ["The Born charges, as means over directions and each element's atoms, are 1.95 for Mg, 1.64 for Ni and −1.67 for O. A flat surface's strongest phonon polariton, at which the permittivity is −1, lies at 656 cm⁻¹."]}, "run_times": {"this_property": ["r²SCAN+U DFPT Γ-point phonons, permittivity and Born charges with their ground state (15 atoms, 5×5×5 k-mesh, 6×6×6 k-mesh for the field's response in a reduced basis): 2.9 min on 16 vCPUs (AMD EPYC)."]}}